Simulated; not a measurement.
{"formula": "Hg3TeS2", "space_group": "Cc", "property": "surface energy and work function", "of": {"face": "(1 1 0)", "terminations": ["Hg, with Te at 0.33 Å and Hg at 1.27 Å beneath it as cut", "Te, with Hg at 0.31 Å and S at 1.12 Å beneath it as cut"]}, "method": {"name": "r²SCAN+rVV10 on a slab", "program": "dft", "known_error": "In our r²SCAN tests, work functions were 0.2 eV too low on average and up to 0.7 (37 faces of 16 crystals), and five elements' mean surface energies within 21% of measurement; compounds' are untested."}, "notes": ["The surface stress is rough: in our test on one face of a metal, it went from 0.8 to 1.9 N/m with the mesh and the thickness.", "The cut breaks 5.5 Hg–Te (2.79 to 2.83 Å) and 3.6 Hg–S (2.53 to 2.59 Å) bonds per nm², for the two new faces together.", "The slab's two sides differ, so its energy and stress are their means, and any pair of numbers is in the order of the terminations.", "The slab is bare and stoichiometric. A learned potential (PET-OMat) chose its cut and starting positions, from which r²SCAN+rVV10 relaxed it, with its middle held. A reconstruction may have been missed, and no other thickness was tried.", "The values leave out spin–orbit coupling."], "caution": "Some of these results are doubtful; see the notes after them.", "values": {"mean_surface_energy_J_per_m2": 0.4, "work_function_eV": null, "mean_tensile_surface_stress_averaged_over_directions_N_per_m": 0.2, "outer_atoms_move_out_from_slab_middle_A": [{"Hg": -1.04}, {"Te": 0.21}]}, "structure": {"cell": {"a": 7.459, "b": 12.968, "c": 7.46, "beta": 109.43}, "sites": [["Hg", "4a", 0, 0.0798, 0], ["Hg", "4a", 0.0254, 0.2373, 0.5075], ["Hg", "4a", 0.0299, 0.3971, 0.0336], ["Te", "4a", 0.3967, 0.0842, 0.1377], ["S", "4a", 0.3907, 0.2595, 0.6401], ["S", "4a", 0.392, 0.4174, 0.1359]], "relaxed_in": "r²SCAN+rVV10", "starting_structure": "a calculated one from the Alexandria database", "slab": {"atoms": 24, "thickness_A": 12.4, "surface_cell": {"a": 7.46, "b": 7.48, "gamma": 99.5}}}, "ground_state": {"method": "r²SCAN+rVV10", "program": "dft", "energy_above_hull_meV_per_atom": 43, "magnetic_order": "none"}, "notes_on_the_results": {"notes": ["The crystal has next to no gap, but the slab has one of 0.32 eV, and its Fermi level is taken at the middle of that. So its levels are unreliable, and aren't given as values.", "Relaxing moves Hg atoms by up to 1.3 Å, so the values are of a face that has rearranged, and may no longer end as it was cut.", "The atoms of so soft a crystal can stay where the learned potential left them, with forces under the limit, so the outer atoms' moves are unsure.", "Another cut of this face gives 0.39 J/m², as the mean of its two sides.", "The remaining notes are on the crystal's structure and ground state.", "The ground state's bands, in r²SCAN+rVV10, touch or overlap only slightly, and that functional can close a real gap."]}, "run_times": {"this_property": ["The learned potential PET-OMat, first guess at the structure, which DFT may not use (12 atoms): 10 s on 4 vCPUs (AMD EPYC).", "The learned potential PET-OMat, screening and relaxations of candidate slabs, 3 runs (at most 112 atoms): from 66 s (1 face) to 5.8 min (14 faces) on 16 vCPUs, summing to 8.5 min.", "r²SCAN+rVV10 relaxation in a fixed cell, 5 runs (cell with vacuum): from 80 s (24 atoms, 25 k-points, 7 steps) to 4.9 min (48 atoms, 15 k-points, 11 steps) on 16 vCPUs (AMD EPYC), summing to 12 min.", "r²SCAN+rVV10 single point, 8 runs: from 42 s (12 atoms, 640 k-points) to 3.1 min (48 atoms, 40 k-points, cell with vacuum) on 16 vCPUs (AMD EPYC), summing to 14 min.", "r²SCAN+rVV10 single point (12 atoms, 640 k-points): 5 s on one H100 GPU.", "r²SCAN+rVV10 single point with band energies, 2 runs (cell with vacuum): 2.1 min (24 atoms, 64 k-points, bands at 20 k-points) and 4.1 min (48 atoms, 40 k-points, bands at 17 k-points) on 16 vCPUs (AMD EPYC).", "Together these used 11 vCPU-hours and 5 s of an H100.", "These runs were for 5 cuts of its faces together."]}}